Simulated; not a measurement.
{"formula": "SrIr", "space_group": "P6_3/mmc", "property": "optical response and colour of a metal", "method": {"name": "r²SCAN", "program": "dft", "known_error": "In our tests on 21 metals, its reflectance near 633 nm missed the measured one by 4 percentage points in the median, but by 19 to 28 in copper, TiN and AuAl₂, and in an earlier test by 38 in VN."}, "notes": ["The spectrum is that of independent particles, without local fields or spin–orbit coupling. The free electrons' damping isn't calculated, but taken as 0.1 eV. The transitions between bands are smeared by 0.1 eV, and their lifetimes, which would smooth peaks and dips, are left out.", "A reflectance is a flat surface's at normal incidence, and the colour is that of its mirror reflection in daylight. They and ε are means over polarisations. The film is free-standing and has that mean ε, and the sunlight is AM1.5G. The sphere is far smaller than the wavelength, and a value for a range is a mean over photon energy. The dip is the lowest clear local minimum from 390 to 750 nm, and its place is only rough.", "The lowest plasmon is taken as the first energy at which ε₁ rises through zero with an ε₂ under 2, or under 5 if that zero is sharp. The strongest peak of energy loss can lie far higher. Over 8 eV ε₁ often grazes zero, so the plasmon can be many eV wide, and another zero could have counted. Its energy hasn't been tested against measurement."], "caution": "Some of these results are doubtful; see the notes after them.", "structure": {"cell": {"a": 5.133, "c": 4.816}, "sites": [["Sr", "2c", "1/3", "2/3", 0.25], ["Ir", "2a", 0, 0, 0]], "relaxed_in": "r²SCAN", "starting_structure": "a calculated one from the Alexandria database"}, "values": {"unscreened_plasma_energy_of_free_electrons_eV": 5.36, "least_unscreened_plasma_energy_over_polarisations_eV": 1.6, "polarisation_of_plasmon_and_onset": "along c", "lowest_plasmon_eV": 9.36, "interband_onset_eV": 1.02, "reflectance_percent": {"450 nm": 43, "550 nm": 41, "633 nm": 39, "650 nm": 37}, "permittivity_at_633_nm": {"ε1": 2.9, "ε2": 15}, "dip_in_reflectance": {"wavelength_nm": 710, "reflectance_percent": 34}, "interband_ε2": {"0.5 eV": 5.4, "0.75 eV": 6.0, "1 eV": 6.2, "1.25 eV": 6.3, "1.5 eV": 7.9, "2 eV": 15, "3 eV": 4.8, "5 eV": 6.7}, "colour_CIELAB": {"L*": 70, "a*": -1, "b*": -2, "C*": 2}, "sunlight_absorbed_by_an_opaque_piece_percent": 55, "daylight_through_a_10_nm_film_percent": 36, "width_of_hyperbolic_range_eV": 1.46, "absorption_of_a_small_sphere_in_water_um2_per_um3": {"400 to 700 nm": 8.8, "700 to 1350 nm": 6.4}, "mean_interband_ε2_from_800_to_2500_nm": 6.3}, "ground_state": {"method": "r²SCAN", "program": "dft", "energy_above_hull_meV_per_atom": 0, "magnetic_order": "none"}, "notes_on_the_results": {"notes": ["The free electrons' plasma energy is 5.36 eV (1.6 across c and 9.0 along c). The plasmon is given for light polarised along c, where the crystal conducts best. That polarisation's ε₁ first rises through zero at 1.78 eV, but with an ε₂ of 22 that is too damped to count as a plasmon. The lowest zero that is sharp, or has little loss, is the plasmon at 9.36 eV.", "Up to 8 eV, the mean ε₂ of the transitions between bands has local peaks of 15 at 2.0 eV and 12 at 4.6 eV. For light polarised along c, the ε₂ of the transitions between bands first reaches 1 at 1.02 eV. A clear window, in which it stays under 1 just above the plasmon, is looked for only where the plasmon lies under 5 eV.", "At 633 nm, by axis, ε is 6.9 + 4.7i across c and −5.0 + 35i along c. Depending on the polarisation, it reflects 26% across c and 65% along c, a contrast of 39 points.", "Between 0.5 and 5 eV, a small sphere of it in water absorbs with its most prominent peak at 1.60 eV, where its cross-section for each volume is 9.7 μm² per μm³ and ε is −6.9 + 15i for the polarisation that absorbs most. By 5 eV that cross-section has risen further, to 104. The sphere's plasmon needs ε₁ near −3.5 and a small ε₂.", "From 2.36 eV to 3.82 eV the crystal is hyperbolic: ε₁ is negative for one polarisation and positive for another, and in both larger in size than ε₂. The loss matters least at 3.08 eV, where ε is 9.2 + 4.1i across c and −12 + 6.5i along c. Its lower end is set by the negative ε₁, and just beyond it ε is −22 + 22i along c. Its upper end is set by the positive ε₁, and just beyond it ε is 11 + 11i across c.", "Its free electrons move almost only along one direction. Such a metal often opens a gap by a Peierls distortion, which needs a larger cell or less symmetry than the relaxation allows."]}, "run_times": {"this_property": ["r²SCAN single point with independent-particle optics (4 atoms, 9×9×9 k-mesh, 79 bands, k·p interpolation between the k-points): 37 s on 4 vCPUs (AMD EPYC)."]}}